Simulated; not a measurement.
{"formula": "InAlTeO6", "space_group": "P-31c", "property": "refractive index and optical absorption", "method": {"name": "r²SCAN by independent particles, moved to HSE06's gap, without excitons, local fields, phonons or spin–orbit coupling", "program": "dft", "known_error": "In our tests on 54 crystals with direct gaps over 1.2 eV, it missed the refractive index measured below the gap by 3% on average, while Abbe numbers were about a quarter too high, and absorption near the edge was often only half the measured."}, "notes": ["If p, d or f levels of Te form a band edge, spin–orbit coupling mixes them, which can brighten a weak or forbidden transition, though not one that parity forbids, and can shrink the spread between polarisations.", "The onsets share the error of HSE06's gap. In our tests on 31 oxides and halides of Zn, Cd, Ga, In, Ge, Sn or Sb, HSE06's gap was nearly always narrower than the measured one, by 0.55 eV on average.", "The remaining notes are on the crystal's structure and ground state.", "The gap in r²SCAN is typically 20 to 30% too narrow, by our tests."], "structure": {"cell": {"a": 4.998, "c": 9.197}, "sites": [["In", "2b", 0, 0, 0], ["Al", "2c", "1/3", "2/3", 0.25], ["Te", "2d", "2/3", "1/3", 0.25], ["O", "12i", 0.0031, 0.3611, 0.1371]], "relaxed_in": "r²SCAN", "starting_structure": "a calculated one from the Alexandria database"}, "values": {"refractive_index_at_long_wavelengths": 1.88, "electronic_permittivity": 3.54, "refractive_index_at_589_nm": 1.91, "refractive_index_at_589_nm_by_polarisation": {"across c": 1.93, "along c": 1.88}, "birefringence_at_long_wavelengths": 0.051, "birefringence_at_589_nm": 0.051, "abbe_number": 42, "onset_of_direct_absorption_at_1_per_μm_eV": 4.19, "onset_above_band_gap_eV": 0.25, "onset_of_direct_absorption_at_10_per_μm_eV": 5.77, "direct_absorption_at_589_nm_per_μm": 0, "efficiency_of_an_ideal_solar_cell_0.5_μm_thick_by_direct_absorption_percent": 0.0}, "ground_state": {"method": "r²SCAN", "program": "dft", "energy_above_hull_meV_per_atom": 12, "magnetic_order": "none"}, "notes_on_the_results": {"notes": ["Every transition is moved up by 1.13 eV, which makes the least direct gap 4.09 eV, as in HSE06. The band gap in HSE06 is 3.94 eV, and without phonons nothing is absorbed between the two.", "The transition across r²SCAN's least direct gap, at Γ, is forbidden or nearly so: its Kane energy 2|p|²/m is under 0.01 eV. The first transition at that point whose mean Kane energy is 1 eV or more lies 0.05 eV higher.", "Some polarisation reaches 1 per μm at 4.14 eV, and at 4.55 eV all of them do, a spread of 0.41 eV. By axis, it is first reached at 4.55 eV across c and 4.14 eV along c.", "Up to 11 eV, the mean ε₂, smoothed, has peaks of 2.2 at 7.0 eV and 2.9 at 8.8 eV."]}, "run_times": {"this_property": ["HSE06 single point with band energies (18 atoms, 48 k-points, bands at 5 k-points): 26 s on 16 vCPUs (AMD EPYC).", "r²SCAN single point with independent-particle optics, 2 runs (18 atoms, 108 k-points): 11 s (1 k-point for the optics, 27 empty bands) and 8.8 min (47 empty bands) on 4 vCPUs (AMD EPYC).", "Together these used 43 vCPU-minutes."]}}